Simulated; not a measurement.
{"series": "Permittivity and gap: anatase TiO₂ with n times 1 Mg for Ti and 1 interstitial Mg, in the lowest arrangement found, stress-free", "what_changes": "the share", "about": "These values are gathered from the members' own records, and the series may have further members that aren't given here. A pair of members is compared in the methods that have both. The methods disagree on it if two put it in opposite orders, each by more than any stated margin, and it's otherwise too close to tell if one is within that margin. Signs are counted likewise. A percentage is null where the mean size is within the margin. Agreement between methods doesn't show that they're right.", "quantities": [{"quantity": "1000 over the mean static permittivity", "methods_and_checks": [{"for": ["n = 0"], "about": "DFT in VASP at 0 K, in small ordered cells, from structures that the learned potential PET-MAD proposed. Each functional has its own relaxations. A ferroelectric cell's permittivity is that of one frozen domain. So a dopant or strain that makes it more polar can lower it here, and yet raise it at room temperature, by bringing the Curie point nearer. No such permittivity has a check against measurements. Of the checks against measurements that bear on such cells, r²SCAN+rVV10 passed 1 and missed 2, as the members' records say."}, {"for": ["n = 1 in 16 formula units, Ti₁₅Mg₂O₃₂", "n = 1 in 8 formula units, Ti₇Mg₂O₁₆"], "about": "DFT in VASP at 0 K, in small ordered cells, from structures that the learned potential PET-MAD proposed. Each functional has its own relaxations. A ferroelectric cell's permittivity is that of one frozen domain. So a dopant or strain that makes it more polar can lower it here, and yet raise it at room temperature, by bringing the Curie point nearer. No such permittivity has a check against measurements. Of the checks against measurements that bear on such cells, r²SCAN+rVV10 passed 1 and missed 3, as the members' records say. It missed the check of changes with doping and alloying. A doped cell is one arrangement in one shape of cell, either of which can decide the sign of a change."}], "members": [{"member": "n = 0", "r²SCAN+rVV10": 21.0, "PBEsol": 19.3, "LDA": 22.4}, {"member": "n = 1 in 16 formula units, Ti₁₅Mg₂O₃₂", "note": "By formal charges, its ions' shifts give a polarisation in µC/cm² of 2.9 in r²SCAN+rVV10, 2.8 in PBEsol and 2.8 in the LDA. Its own record lists a doubt.", "r²SCAN+rVV10": 16.7, "PBEsol": 11.2, "LDA": 19.0}, {"member": "n = 1 in 8 formula units, Ti₇Mg₂O₁₆", "note": "As the cell repeats, its added Mg atoms form endless rows of sites under 4 Å apart. By formal charges, its ions' shifts give a polarisation in µC/cm² of 8.4 in r²SCAN+rVV10, 8.6 in PBEsol and 8.9 in the LDA. Its own record lists a doubt.", "r²SCAN+rVV10": 25.3, "PBEsol": 24.1, "LDA": 24.3}], "agreement": {"margin": 0.4, "all methods": {"on_each_member's_sign": {"agree": 3, "disagree": 0}, "on_each_pair's_order": {"agree": 3, "disagree": 0}}, "PBEsol against r²SCAN+rVV10": {"on_each_member's_sign": {"agree": 3, "disagree": 0}, "on_each_pair's_order": {"agree": 3, "disagree": 0}, "mean_difference": -2.8, "mean_absolute_difference_as_percent_of_the_mean_size": 13.3, "mean_absolute_difference_in_changes_between_members_as_percent_of_their_mean_size": 50.0}, "LDA against r²SCAN+rVV10": {"on_each_member's_sign": {"agree": 3, "disagree": 0}, "on_each_pair's_order": {"agree": 3, "disagree": 0}, "mean_difference": 0.9, "mean_absolute_difference_as_percent_of_the_mean_size": 7.5, "mean_absolute_difference_in_changes_between_members_as_percent_of_their_mean_size": 38.4}}}, {"quantity": "the permittivity between fields of ±1 MV/cm along the most polarisable axis", "methods_and_checks": [{"for": ["n = 0"], "about": "DFT in VASP at 0 K, in small ordered cells, from structures that the learned potential PET-MAD proposed. Each functional has its own relaxations. Of the checks against measurements that bear on such cells, r²SCAN+rVV10 passed none and missed 1, as the members' records say."}, {"for": ["n = 1 in 16 formula units, Ti₁₅Mg₂O₃₂", "n = 1 in 8 formula units, Ti₇Mg₂O₁₆"], "about": "DFT in VASP at 0 K, in small ordered cells, from structures that the learned potential PET-MAD proposed. Each functional has its own relaxations. Of the checks against measurements that bear on such cells, r²SCAN+rVV10 passed none and missed 1, as the members' records say. A doped cell is one arrangement in one shape of cell, either of which can decide the sign of a change."}], "members": [{"member": "n = 0", "r²SCAN+rVV10": 57.3, "PBEsol": 62.6, "LDA": 53.1}, {"member": "n = 1 in 16 formula units, Ti₁₅Mg₂O₃₂", "note": "Its own record lists a doubt.", "r²SCAN+rVV10": 74.4, "PBEsol": 87.2, "LDA": 66.3}, {"member": "n = 1 in 8 formula units, Ti₇Mg₂O₁₆", "note": "As the cell repeats, its added Mg atoms form endless rows of sites under 4 Å apart. Its own record lists a doubt.", "r²SCAN+rVV10": 44.8, "PBEsol": 47.0, "LDA": 46.9}], "agreement": {"margin": 2.0, "all methods": {"on_each_member's_sign": {"agree": 3, "disagree": 0}, "on_each_pair's_order": {"agree": 3, "disagree": 0}}, "PBEsol against r²SCAN+rVV10": {"on_each_member's_sign": {"agree": 3, "disagree": 0}, "on_each_pair's_order": {"agree": 3, "disagree": 0}, "mean_difference": 6.77, "mean_absolute_difference_as_percent_of_the_mean_size": 11.5, "mean_absolute_difference_in_changes_between_members_as_percent_of_their_mean_size": 35.8}, "LDA against r²SCAN+rVV10": {"on_each_member's_sign": {"agree": 3, "disagree": 0}, "on_each_pair's_order": {"agree": 3, "disagree": 0}, "mean_difference": -3.4, "mean_absolute_difference_as_percent_of_the_mean_size": 8.2, "mean_absolute_difference_in_changes_between_members_as_percent_of_their_mean_size": 34.5}}}, {"quantity": "the gap, in eV", "methods_and_checks": [{"for": ["n = 0"], "about": "DFT in VASP at 0 K, in small ordered cells, from structures that the learned potential PET-MAD proposed. Each functional has its own relaxations, but for the hybrids and any G₀W₀, which are on the r²SCAN+rVV10 structures. Of the checks against measurements that bear on such cells, HSE06 passed 1 and missed none, as the members' records say."}, {"for": ["n = 1 in 16 formula units, Ti₁₅Mg₂O₃₂", "n = 1 in 8 formula units, Ti₇Mg₂O₁₆"], "about": "DFT in VASP at 0 K, in small ordered cells, from structures that the learned potential PET-MAD proposed. Each functional has its own relaxations, but for the hybrids and any G₀W₀, which are on the r²SCAN+rVV10 structures. Of the checks against measurements that bear on such cells, HSE06 passed 1 and missed none, as the members' records say. A doped cell is one arrangement in one shape of cell, either of which can decide the sign of a change."}], "members": [{"member": "n = 0", "r²SCAN+rVV10": 2.55, "PBEsol": 2.14, "LDA": 2.11, "HSE06": 3.69, "dielectric-dependent hybrid": 3.5, "G₀W₀": 3.91}, {"member": "n = 1 in 16 formula units, Ti₁₅Mg₂O₃₂", "note": "Its own record lists a doubt.", "r²SCAN+rVV10": 2.38, "PBEsol": 1.99, "LDA": 1.95, "HSE06": 3.53, "dielectric-dependent hybrid": 3.44}, {"member": "n = 1 in 8 formula units, Ti₇Mg₂O₁₆", "note": "As the cell repeats, its added Mg atoms form endless rows of sites under 4 Å apart. Its own record lists a doubt.", "r²SCAN+rVV10": 2.44, "PBEsol": 2.1, "LDA": 1.94, "HSE06": 3.59, "dielectric-dependent hybrid": 3.61}], "agreement": {"margin": 0.02, "all methods": {"on_each_member's_sign": {"agree": 3, "disagree": 0}, "on_each_pair's_order": {"agree": 1, "disagree": 1, "too_close_to_tell": 1}}, "PBEsol against r²SCAN+rVV10": {"on_each_member's_sign": {"agree": 3, "disagree": 0}, "on_each_pair's_order": {"agree": 3, "disagree": 0}, "mean_difference": -0.38, "mean_absolute_difference_as_percent_of_the_mean_size": 15.5, "mean_absolute_difference_in_changes_between_members_as_percent_of_their_mean_size": 41.2}, "LDA against r²SCAN+rVV10": {"on_each_member's_sign": {"agree": 3, "disagree": 0}, "on_each_pair's_order": {"agree": 2, "disagree": 0, "too_close_to_tell": 1}, "mean_difference": -0.457, "mean_absolute_difference_as_percent_of_the_mean_size": 18.6, "mean_absolute_difference_in_changes_between_members_as_percent_of_their_mean_size": 41.2}, "HSE06 against r²SCAN+rVV10": {"on_each_member's_sign": {"agree": 3, "disagree": 0}, "on_each_pair's_order": {"agree": 3, "disagree": 0}, "mean_difference": 1.15, "mean_absolute_difference_as_percent_of_the_mean_size": 46.7, "mean_absolute_difference_in_changes_between_members_as_percent_of_their_mean_size": 5.9}, "dielectric-dependent hybrid against r²SCAN+rVV10": {"on_each_member's_sign": {"agree": 3, "disagree": 0}, "on_each_pair's_order": {"agree": 2, "disagree": 1}, "mean_difference": 1.06, "mean_absolute_difference_as_percent_of_the_mean_size": 43.1, "mean_absolute_difference_in_changes_between_members_as_percent_of_their_mean_size": 129.4}}}]}